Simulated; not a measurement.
{"formula": "Zr4Ru5In", "space_group": "P4/mmm", "property": "relaxed structure and formation energy", "method": {"name": "r²SCAN", "program": "dft", "known_error": "On alloys and other crystals with few anions or none in our tests, it missed measured formation enthalpies by 0.05 eV per atom and volumes by 1.5% on average. Its competing phases and elements may have used any of our builds. Put on one zero, their energies agreed within 0.13 meV per atom in nine of ten, but about one magnetic run in fifty ended in another state."}, "notes": ["A learned potential took the relaxation's first steps, and DFT finished it. No distortion of lower symmetry was looked for, except any that an order of spins or orbitals brings, so the crystal may be unstable against one.", "The hull is built from a list of measured and predicted phases of these elements, in the same method. Most of those were relaxed by a learned potential and then loosely by DFT, which in a few left the potential's cell as it was.", "In our tests the cohesive energies of 22 transition metals missed by 0.4 eV per atom on average, and a compound carries its elements' errors in proportion.", "The states at the Fermi level are averaged over about 0.1 eV.", "A label such as Zr1 counts that element's sites, in the structure's order.", "The formation energy is relative to ω-Zr (lower in r²SCAN than its usual form), hcp Ru and tetragonal In.", "Our list of phases has no other structure of this formula, so none was compared."], "values": {"formation_energy_eV_per_atom": -0.627, "energy_above_hull_meV_per_atom": 23, "cohesive_energy_eV_per_atom": 6.29, "band_gap_eV": 0.0, "states_at_fermi_level_per_eV_per_atom": 0.22, "unenhanced_sommerfeld_coefficient_mJ_per_K2_per_mol_of_atoms": 0.53, "density_g_per_cm3": 9.53, "volume_Å3_per_atom": 17.17, "magnetic_order": "none", "dimensions_of_bonding": 3, "is_polar": false, "nearest_neighbours_Å": {"Zr–Ru": 2.75, "Ru–In": 2.83}, "neighbours": {"Zr1": "8 Ru (4 at 2.80 and 4 at 2.83 Å) and 6 Zr (4 at 3.26 and 2 at 3.29 Å)", "Zr2": "8 Ru (4 at 2.75 and 4 at 2.87 Å), 1 In at 3.14 Å and 5 Zr (4 at 3.26 and 1 at 3.29 Å)", "Ru1": "8 Zr at 2.83 Å and 6 Ru (2 at 3.22 and 4 at 3.26 Å)", "Ru2": "8 Zr (4 at 2.80 and 4 at 2.87 Å) and 6 Ru (1 at 3.20, 1 at 3.22 and 4 at 3.26 Å)", "Ru3": "4 Zr at 2.75 Å, 4 In at 2.83 Å and 6 Ru (1 at 3.20, 4 at 3.26 and 1 at 3.29 Å)", "In": "8 Ru at 2.83 Å, 2 Zr at 3.14 Å and 4 In at 3.26 Å"}, "lowest_mixture_of_other_formulas": [{"formula": "Zr3Ru4In", "space_group": "R-3m", "share_of_atoms": 0.8, "formation_energy_eV_per_atom": -0.633, "structure_is_from": "Alexandria"}, {"formula": "ZrRu", "space_group": "Pm-3m", "share_of_atoms": 0.2, "formation_energy_eV_per_atom": -0.72, "structure_is_from": "the Materials Project"}], "energy_above_that_mixture_meV_per_atom": 23}, "structure": {"cell": {"a": 3.262, "c": 16.134}, "sites": [["Zr", "2g", 0, 0, 0.1018], ["Zr", "2g", 0, 0, 0.3056], ["Ru", "1c", 0.5, 0.5, 0], ["Ru", "2h", 0.5, 0.5, 0.1998], ["Ru", "2h", 0.5, 0.5, 0.3979], ["In", "1b", 0, 0, 0.5]], "relaxed_in": "r²SCAN", "before_relaxation": {"source": "a calculated one from the Open Quantum Materials Database", "space_group": "P4/mmm", "cell": {"a": 3.283, "c": 16.237}, "sites": [["Zr", "2g", 0, 0, 0.1017], ["Zr", "2g", 0, 0, 0.3053], ["Ru", "1c", 0.5, 0.5, 0], ["Ru", "2h", 0.5, 0.5, 0.1998], ["Ru", "2h", 0.5, 0.5, 0.3976], ["In", "1b", 0, 0, 0.5]]}}, "notes_on_the_results": {"notes": ["No lower state came from starting with parallel spins."]}, "run_times": {"relaxation_and_ground_state": ["The learned potential PET-MAD, first guess at the structure, which DFT may not use (10 atoms): 12 s on 4 vCPUs (Intel Xeon).", "r²SCAN single point, 5 runs (10 atoms): from 10 s (50 k-points, spin-polarised) to 20 s (256 k-points, spin-polarised, light settings) on 4 vCPUs (AMD EPYC), summing to 73 s.", "r²SCAN relaxation, 2 runs (10 atoms): 9 s (256 k-points, 5 steps) and 11 s (484 k-points, 4 steps) on 16 vCPUs (AMD EPYC).", "r²SCAN single point with band energies (10 atoms, 288 k-points, bands at 141 k-points): 11 s on 16 vCPUs (AMD EPYC).", "Together these used 14 vCPU-minutes."]}}